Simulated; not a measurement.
{"formula": "Sr7CaN3", "space_group": "P3m1", "property": "orbital make-up of the electronic states", "method": {"name": "r²SCAN+rVV10, with Löwdin's projections of the states", "program": "our DFT code", "known_error": "In our tests on 61 crystals, our DFT code and VASP agreed within 0.05 eV on a centre and 1 point on a share nine times in ten, but another choice of orbitals often changes a share by 10 to 60% of itself, and typically moves a centre by 0.1 eV, or by 0.3 for an early metal's d and 0.7 for a metal's p."}, "notes": ["Our DFT code projects the states on free atoms' orbitals, made orthogonal by Löwdin's method, and our own script averages over energy, so counts and shares are approximate."], "caution": "Some of these results are doubtful; see the notes after them.", "values": {"filled_shells": null, "shares_at_the_fermi_level_percent": null}, "structure": {"cell": {"a": 7.711, "c": 6.765}, "sites": [["Sr", "1a", 0, 0, 0], ["Sr", "3d", 0.4893, 0.5107, 0.0107], ["Sr", "3d", 0.8433, 0.1567, 0.5799], ["Ca", "1b", "1/3", "2/3", 0.6117], ["N", "3d", 0.1699, 0.8301, 0.7936]], "relaxed_in": "r²SCAN+rVV10", "starting_structure": "a calculated one from the Alexandria database"}, "ground_state": {"method": "r²SCAN+rVV10", "program": "our DFT code", "energy_above_hull_meV_per_atom": 40, "magnetic_order": "ferromagnetic", "kind_of_order_is_decided_in_this_method": false}, "notes_on_the_results": {"notes": ["A run for this analysis departs from the ground state's: a moment differs by 0.25 μB. So one of the two isn't converged, or they are in different states. For that reason its figures, which follow, don't count as the crystal's values. Filled states per atom, of the shells that this analysis covers, with their centre, and in brackets their mean energies around the 10% and the 90% mark: N 2p, 4.9 electrons at −2.24 eV (−2.83 to −1.56). Energies are from the Fermi level, and states are counted down to −12 eV. A shell may have gaps between its marks, and a little weight in a distant band can pull either one far out.", "A run for this analysis departs from the ground state's: a moment differs by 0.25 μB. So one of the two isn't converged, or they are in different states. For that reason its figures, which follow, don't count as the crystal's values. States at the Fermi level, per eV and per atom of each element: Sr 4d 0.281, Ca 3d 0.108 and N 2p 0.066. So the states there are 64% Sr 4d, 4% Ca 3d, 6% N 2p and 26% in other orbitals. The d shells of Sr and Ca are wide enough to take in part of their neighbours' states, so their shares can be too high. All the states, of both spins, per eV and atom: 0.279 at the Fermi level. Below it they average 0.411 over 0.3 eV and 0.379 over 1.5 eV, and above it 0.412 and 0.862. Within 1.5 eV of the Fermi level, and averaged over about 0.1 eV, that density is highest (1.67) at +1.10 eV. It is lowest (0.22) at the lower end of that range.", "The remaining notes are on the crystal's structure and ground state.", "The magnetic order is undecided, since no order with opposed spins was tried. DFT often gives a metal weak moments that the real one lacks, so this one's may not be real."]}, "run_times": {"this_property": ["Our DFT code, r²SCAN+rVV10 single point with density of states, 4 runs (11 atoms, 10×10×10 k-mesh for the density of states, spin-polarised): from 1.9 min (6×6×6 k-mesh) to 3.8 min (8×8×8 k-mesh) on 16 vCPUs (AMD EPYC), summing to 12 min.", "Of these, the runs added for the analysis of the shells (methods run: r²SCAN+rVV10) used 95 vCPU-minutes.", "Of these, the runs added for the analysis of the Fermi level (methods run: r²SCAN+rVV10) used 90 vCPU-minutes.", "A calculation may also rest on runs that weren't added for it."]}}